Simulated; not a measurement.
{"formula": "MoZn3", "space_group": "Pm-3m", "property": "plasma frequency and Fermi velocity", "method": {"name": "r²SCAN", "program": "The DFT code and BoltzTraP2 26.3.1", "known_error": "In our tests on 28 metals, its plasma frequencies missed the measured ones by 13% in the median and were mostly too high, most of all in the magnets Fe and FeSn, at 1.7 and 2.6 times the measured."}, "notes": ["BoltzTraP2 interpolated the bands from 330 irreducible k-points. The sums over the Fermi surface are at 300 K, without spin–orbit coupling. The plasma frequency is Drude's, unscreened. All electrons are taken to have one mean free path λ, which isn't calculated. Correlations that make electrons heavier are left out."], "structure": {"cell": {"a": 3.825}, "sites": [["Mo", "1a", 0, 0, 0], ["Zn", "3c", 0, 0.5, 0.5]], "relaxed_in": "r²SCAN", "starting_structure": "a calculated one from the Open Quantum Materials Database"}, "values": {"plasma_frequency_eV": 4.02, "rms_fermi_velocity_1e5_m_per_s": 6.19, "resistivity_times_mean_free_path_1e-16_ohm_m2": 20.8}, "ground_state": {"method": "r²SCAN", "program": "dft", "energy_above_hull_meV_per_atom": 0, "magnetic_order": "none"}, "notes_on_the_results": {"notes": ["On their own k-mesh, these sums have 0.23 states per eV and atom at the Fermi level."]}, "run_times": {"this_property": ["r²SCAN single point with band energies, 5 runs (4 atoms, 864 k-points): from 3 s (bands at 60 k-points) to 12 s (bands at 330 k-points) on 4 vCPUs, summing to 35 s.", "BoltzTraP2, band interpolation and Boltzmann transport, 3 runs (4 atoms, 6 bands): from 10 s (140 irreducible k-points) to 13 s (330 irreducible k-points) on 4 vCPUs (AMD EPYC), summing to 34 s.", "Together these used 4.6 vCPU-minutes."]}}